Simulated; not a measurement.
{"formula": "Ba3Fe(BO3)3", "space_group": "R-3", "property": "magnetic ordering temperature, exchange couplings and magnons", "method": {"name": "r²SCAN+U (U = 2.5 eV on Fe) fit to collinear orders' energies, with a classical Monte Carlo", "program": "The DFT code and UppASD 6.0.2", "known_error": "On oxides and fluorides with a U it was mostly too low, and came within a quarter of the measured ordering temperature for 7 of 9 in our first test but only 1 of 11 in a second, where it gave 0.1 to 2 times the measured one, and it was far too high for a ferromagnetic iodide."}, "notes": ["These values belong to the calculated collinear order, which may well not be the real one, and another order would have others.", "The couplings are from the energies of collinear orders, with the relaxed crystal held. 13 runs were made, in cells of up to 64 atoms. The k-meshes have 12 to 27 points.", "The model leaves out anisotropy, which can hold a collinear order against a small gain.", "The Curie–Weiss temperature is much rougher than an ordering temperature, and can have the wrong sign where couplings compete.", "A coupling's neighbours are the number of such pairs that an atom of its first site has, on average.", "With the same couplings, quantum spins S would have mean-field and Curie–Weiss temperatures (S + 1)/S times as large as these classical ones.", "With a U the couplings and magnons may still be too strong. Classical spins order too low, which can hide that in the temperature.", "An element's sites are numbered as they come in the structure.", "The remaining notes are on the crystal's structure and ground state.", "In our tests on oxides, the gap in r²SCAN with a U missed measured ones by 0.5 eV on average, and was about as often too wide as too narrow.", "r²SCAN+U can choose the wrong magnetic order, or give one to a crystal that really has none."], "caution": "Some of these results are doubtful; see the notes after them.", "values": {"curie_temperature_K": null, "mean_field_temperature_K": 34, "curie_weiss_temperature_K": -34, "model_keeps_the_order": false, "magnon_bandwidth_meV": null, "mean_spins_with_what_they_induce_μB": {"Fe1": 5.0, "Fe2": 5.0}, "chief_couplings": [{"pair": "Fe1–Fe2", "distance_Å": 4.61, "neighbours": 2, "spins": "opposed", "J_meV": -4.36}, {"pair": "Fe1–Fe2", "distance_Å": 7.46, "neighbours": 6, "spins": "opposed", "J_meV": 0.0}, {"pair": "Fe1–Fe1", "distance_Å": 7.92, "neighbours": 6, "spins": "parallel", "J_meV": -0.02}, {"pair": "Fe1–Fe1", "distance_Å": 9.22, "neighbours": 2, "spins": "parallel", "J_meV": -0.01}, {"pair": "Fe2–Fe2", "distance_Å": 7.92, "neighbours": 6, "spins": "parallel", "J_meV": 0.01}, {"pair": "Fe2–Fe2", "distance_Å": 9.22, "neighbours": 2, "spins": "parallel", "J_meV": -0.01}]}, "structure": {"cell": {"a": 12.65, "c": 9.223}, "sites": [["Ba", "18f", 0.0389, 0.4717, 0.3036], ["Fe", "3a", 0, 0, 0], ["Fe", "3b", 0, 0, 0.5], ["B", "18f", 0.0535, 0.1794, 0.2331], ["O", "18f", 0.0134, 0.2572, 0.1898], ["O", "18f", 0.0288, 0.8869, 0.1372], ["O", "18f", 0.0477, 0.1515, 0.3797]], "relaxed_in": "r²SCAN+U (U = 2.5 eV on Fe)", "starting_structure": "a guess, made by putting other elements into another crystal's structure, and relaxing or resizing it with learned potentials"}, "ground_state": {"method": "r²SCAN+U", "program": "dft", "energy_above_hull_meV_per_atom": 0, "magnetic_order": "ferrimagnetic"}, "notes_on_the_results": {"notes": ["They are fitted to E = −Σ J e·e over pairs of unit vectors, so a positive J favours parallel spins. There are 6 couplings, out to 9.2 Å, which take in those of longer bonds. The fit misses the energies by 0.00 meV per spin, where those energies span 8.8 meV per spin.", "All of one atom's couplings add up to: Fe1 +8.54, Fe2 +8.74 meV. In such a sum each counts as positive where it favours this order. In the model, parallel spins lie 8.7 meV per spin above this order, with the structure held.", "Cooled in UppASD, the model ends in a spiral or canted state, 0.04 meV per spin below this order. That gain is 0.8% of the cooled state's energy. In that state the Fe1–Fe1 pairs at 7.92 Å that are parallel in this order have a mean cosine of −0.50, and the Fe2–Fe2 pairs at 7.92 Å that are parallel in this order have a mean cosine of −0.50.", "In a classical Monte Carlo (UppASD) the cooled state orders at 2.4 K, against 34 K in mean field. Since that state isn't the collinear order that was calculated, only the mean-field figure, which is nearly the same for both, is given as a value. Its couplings of over a twentieth of the strongest join the spins only into chains. The Monte Carlo's figure then rests on what little holds the order together, and on the shape of the sample that was simulated, so it isn't given as a value. Whether and where the real crystal orders would also depend on quantum fluctuations and on the anisotropy, which is left out.", "The remaining notes are on the crystal's structure and ground state.", "Its opposed Fe moments are equal, as in an antiferromagnet, and it counts as ferrimagnetic only because no symmetry relates their sites."]}, "run_times": {"this_property": ["r²SCAN+U single point, 13 runs (spin-polarised): from 8 s (32 atoms, 3×3×3 k-mesh) to 45 s (64 atoms, 18 k-points) on 16 vCPUs (AMD EPYC), summing to 5.3 min.", "UppASD, classical Heisenberg Monte Carlo temperature scan with the model's ground state (2 spins and 16 couplings per cell, supercells of some thousands of spins): 29 s on 16 vCPUs (AMD EPYC).", "Together these used 92 vCPU-minutes."]}}